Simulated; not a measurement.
{"subject": "A step of wet etching: the Ge–Si bond of Ge(SiH₃)₃–SiH₃, attacked in water by H₂O₂, as an oxidant, with 3 further water molecules", "context": "The cluster is a free molecule that stands for one site of SiGe, with no lattice to hold it. The etchant is met in peroxide baths. Clusters and etchants are crossed systematically, so this needn't be a workable etch, and one step's rate isn't a film's etch rate.", "cluster_smiles": "[SiH3][Ge:1]([SiH3])([SiH3])[SiH3:2]", "etchant_smiles": "[OH:3][OH:4]", "numbered_atoms": "1 is the centre, 2 leaves it, and 3 or an atom like it attacks, and parts from 4. Protons on N, O, S and halogens are free to move, so the names are of the starting forms.", "total_charge": 0, "method": {"search": "A learned potential (OrbMol-v2), with a correction for the solvent that we fitted to DFT, searched at random for the complexes, intermediates and saddles, with protons passing directly or by way of the other molecules. It kept only paths on which the named etchant breaks the named bond, though a water may bind the centre too, and which leave the cluster's other bonds whole. So an attack by another of the molecules, on another bond or on a capping group may be faster. Most of that search ran on a quicker network that we taught to copy the potential, which then refined the lowest. All structures are closed shells, so no path by way of radicals, or of the solid's own electrons and holes, was searched.", "structures_and_vibrations": "B3LYP-D4 in PySCF, in a C-PCM continuum of water with SMD's radii (but at least 2 Å for metals), then converged the lowest candidates, followed each saddle downhill to both its ends by relaxations in short steps, and gave the vibrations, by differences of its forces. Its basis is def2-SVP on H to F, and def2-TZVP on heavier atoms without the main groups' f functions, with diffuse functions on N, chalcogens and halogens. Every structure, vibration and energy here is from DFT or beyond. ", "energies": "Final energies are single points by PySCF, in the def2-TZVPD basis with density fitting, in SMD's continuum of water at 25 °C, with SMD18's radii for Br and I and at least 2 Å for each metal. Elements past Kr have def2's scalar-relativistic core potentials, and there is no other relativity, no spin–orbit coupling and no counterpoise correction. The second continuum is C-PCM, with 1.2 times the van der Waals radii (1.32 Å for H, and at least 2.4 Å for metals) and no surface tensions. The values in a vacuum are on the same structures. There most ions with two or more negative charges don't bind their last electrons, which only the basis holds in. CCSD(T) is a composite estimate of its basis limit in a vacuum, with ωB97M-V's solvation energy added: Hartree–Fock in quadruple zeta, MP2's correlation extrapolated from triple and quadruple zeta (both by PySCF), and Psi4's DLPNO-CCSD(T) less its local MP2 in triple zeta, with its normal cut-offs, but for a tight one on pairs and looser ones on triples. The bases are jun-cc-pV(n+d)Z for H, B to F and Al to Cl, cc-pwCVnZ for the d block, and aug-cc-pwCVnZ less its highest diffuse shell for the heavier p block, with core potentials from Cu on. The d block's outer cores and the heavier p block's d shells are correlated, and other cores are frozen. On 14 small reactions of ours, the local approximation was 0.014 eV (0.6% of their mean size) from canonical CCSD(T) on average, and at most 0.04 eV (3%), and bound every complex a little too weakly.", "charges_and_bond_orders": "Charges, Wiberg's bond orders (both in intrinsic atomic orbitals) and frontier levels are ωB97M-V's in SMD. Atoms are numbered by their lines in that point's own structure, and angles are in degrees.", "free_energies": "A free energy adds to each method's energy the zero-point and thermal terms of a rigid rotor and harmonic oscillator, with Grimme's free-rotor entropy for soft modes, at 1 mol/L. Each state is the lowest arrangement that was found for it, with no symmetry number or entropy of conformers, so values are for one bond. Changes of conformer and of hydrogen bonds, the moves of protons away from an intermediate's centre or within the reactants' and products' complexes, and a metal's uptake of water are all taken to be fast.", "barriers_and_rates": "The barrier is the largest rise in free energy along the path, from the separate reactants, their complex, or any intermediate that is reached before that rise's top. B3LYP-D4, with estimated thermal terms, judges which minima off the path are so reached. But where such a minimum seemed deep enough to raise the barrier, and its way in lay within about 30 kJ/mol of that top, ωB97M-V at 25 °C settles it for all methods. Every method's barrier is along the path that is lowest by ωB97M-V, which needn't be its own lowest. Rates are Eyring's, with no tunnelling or recrossing. The continuum is that of pure water at 25 °C at every temperature, which is a rough stand-in for a hot or concentrated bath, and its own entropy is counted in the energy. Bringing molecules together costs a gas's entropy here, so a barrier from the separate reactants probably grows too fast with temperature, by roughly 15 kJ/mol in 100 K, and these rates give no reliable activation energy."}, "known_errors": "These calculations missed their check against measurements, in every method. On 31 measured rates of molecules in water, ωB97M-V's barriers are 13 kJ/mol (17%) off on average, which is over a hundredfold in rate. It orders 49 of 53 clearly different pairs of molecules' rates rightly, but its differences are about as far off as the measured ones are large. Against 19 etch rates of Si, Ge and their compounds, each taken as one site's barrier, it's 27 kJ/mol (30%) off, and orders only 16 of 21 clear pairs rightly, so it doesn't predict selectivities. Its 22 activation energies are 30 kJ/mol (51%) too low on average. No molecule tested an oxidation, fluoride's attack on Si, or any bond of Si or Ge but Si–O, and nothing tested HfO₂, ZrO₂, a low-k film or any III–V compound but AlN. For bonds of Ge, ωB97M-V rightly makes SiGe slower than Si in TMAH, but with a barrier 40 kJ/mol (46%) too high. That of Ge in H₂O₂ is 57 (83%) too high, which wrongly makes it slower than Si there, though it really etches far faster. In our oxidations by peroxides, ωB97M-V is on average 14 kJ/mol (about 12% of the barrier) above CCSD(T) at 100 highest saddles whose O–O is over 1.7 Å, by up to 49, but on average level with it at 292 shorter ones. So a barrier with a long O–O is probably too high, and its choice between two mechanisms with unlike O–O lengths is unreliable. The products' complex is the lowest oxidised form that was found, which may lie further steps beyond the last saddle. In our own tests, three new searches in place of the one, with an earlier and less thorough way of following them up, moved 102 barriers by 4 kJ/mol (6%) on average, 13 of them by over 10, and by at most 26. Converging and vibrating the structures again in a triple-zeta basis on every atom moved 21 smaller cases' barriers by 1.2 kJ/mol (1.4%) on average, and by at most 4. The forces leave out the grid's response. Adding it, on a finer grid, moved 34 structures' free energies by 0.3 kJ/mol on average (0.4% of a typical barrier), and by at most 3.", "separate_reactants": {"about": "The zero of every level is the cluster alone at 1 mol/L, and the etchant together with its waters at 1 mol/L, each in the continuum.", "cluster": {"centre": "Ge2", "centre's_charge": -0.31, "centre's_neighbours": [{"atoms": "Ge2–Si5", "group": "SiH₃, which leaves", "length_ang": 2.39, "bond_order": 0.98, "charge": 0.46}, {"atoms": "Ge2–Si1", "group": "SiH₃", "length_ang": 2.391, "bond_order": 0.98, "charge": 0.46, "angle_from_the_leaving_atom": 109}, {"atoms": "Ge2–Si3", "group": "SiH₃", "length_ang": 2.39, "bond_order": 0.98, "charge": 0.46, "angle_from_the_leaving_atom": 110}, {"atoms": "Ge2–Si4", "group": "SiH₃", "length_ang": 2.39, "bond_order": 0.98, "charge": 0.46, "angle_from_the_leaving_atom": 110}], "highest_filled_eV": -9.599, "lowest_empty_eV": 0.896}, "etchant_with_its_waters": {"molecules": "H₂O₂ + 3 H₂O", "highest_filled_eV": -10.452}}, "mechanism": "oxidation in one step", "lowest_path_found": [{"point": "the reactants' complex", "molecules": "GeSi₄H₁₂ + H₂O₂ + 3 H₂O", "free_energy_at_25_C_kJ_per_mol": {"ωB97M-V": 27.5, "PBE0-D3(BJ)": 28.6, "r²SCAN-D4": 28.3, "LC-ωPBE-D3(BJ)": 28.4, "ωB97M-V in C-PCM": 34.1}, "energy_without_thermal_terms_by_ωB97M-V_kJ_per_mol": -22.3, "centre": "Ge2", "centre's_charge": -0.31, "centre's_neighbours": [{"atoms": "Ge2–Si5", "group": "SiH₃, which leaves", "length_ang": 2.39, "bond_order": 0.98, "charge": 0.46}, {"atoms": "Ge2–Si1", "group": "SiH₃", "length_ang": 2.392, "bond_order": 0.99, "charge": 0.45, "angle_from_the_leaving_atom": 109}, {"atoms": "Ge2–Si3", "group": "SiH₃", "length_ang": 2.39, "bond_order": 0.98, "charge": 0.46, "angle_from_the_leaving_atom": 114}, {"atoms": "Ge2–Si4", "group": "SiH₃", "length_ang": 2.392, "bond_order": 0.98, "charge": 0.46, "angle_from_the_leaving_atom": 108}], "imaginary_modes_counted_as_real_per_cm": ["11i"]}, {"point": "saddle 1", "what": "Between the two ends of its descents, Ge2–O7 forms, Si5–O7 forms, Ge2–Si5 breaks, O6–O7 breaks, H25 moves from O7 to O8, H26 moves from O8 to O10 and H29 moves from O10 to O6.", "unstable_mode_per_cm": "55i", "that_mode_mostly_changes": ["Ge2–Si5"], "free_energy_at_25_C_kJ_per_mol": {"ωB97M-V": 122.3, "PBE0-D3(BJ)": 112.6, "r²SCAN-D4": 94.2, "LC-ωPBE-D3(BJ)": 141.0, "ωB97M-V in C-PCM": 136.7}, "energy_without_thermal_terms_by_ωB97M-V_kJ_per_mol": 69.1, "centre": "Ge2", "centre's_charge": -0.42, "centre's_neighbours": [{"atoms": "Ge2–Si5", "group": "SiH₃(O), which leaves", "length_ang": 2.716, "bond_order": 0.47, "charge": 0.79}, {"atoms": "Ge2–Si1", "group": "SiH₃", "length_ang": 2.399, "bond_order": 1.0, "charge": 0.41, "angle_from_the_leaving_atom": 126}, {"atoms": "Ge2–Si3", "group": "SiH₃", "length_ang": 2.408, "bond_order": 0.99, "charge": 0.39, "angle_from_the_leaving_atom": 100}, {"atoms": "Ge2–Si4", "group": "SiH₃", "length_ang": 2.4, "bond_order": 1.0, "charge": 0.39, "angle_from_the_leaving_atom": 121}, {"atoms": "Ge2–O7", "group": "O(O)(Si)", "length_ang": 2.82, "bond_order": 0.09, "charge": -0.52, "hydrogen_bonds_accepted": 1, "angle_from_the_leaving_atom": 37}], "other_changing_bonds": [{"atoms": "O6–O7", "length_ang": 1.529, "bond_order": 0.91}, {"atoms": "O6–H29", "length_ang": 5.316, "bond_order": 0}, {"atoms": "O8–H26", "length_ang": 1.025, "bond_order": 0.65}, {"atoms": "O10–H26", "length_ang": 1.543, "bond_order": 0.18}]}, {"point": "the products' complex", "molecules": "GeSi₄H₁₂O + 4 H₂O", "free_energy_at_25_C_kJ_per_mol": {"ωB97M-V": -378.8, "PBE0-D3(BJ)": -361.0, "r²SCAN-D4": -370.2, "LC-ωPBE-D3(BJ)": -371.5, "ωB97M-V in C-PCM": -375.8}, "energy_without_thermal_terms_by_ωB97M-V_kJ_per_mol": -433.8, "centre": "Ge2", "centre's_charge": 0.29, "centre's_neighbours": [{"atoms": "Ge2–Si5", "group": "SiH₃(O), which leaves", "length_ang": 3.199, "bond_order": 0, "charge": 1.01}, {"atoms": "Ge2–Si1", "group": "SiH₃", "length_ang": 2.402, "bond_order": 0.97, "charge": 0.45}, {"atoms": "Ge2–Si3", "group": "SiH₃", "length_ang": 2.401, "bond_order": 0.96, "charge": 0.44}, {"atoms": "Ge2–Si4", "group": "SiH₃", "length_ang": 2.406, "bond_order": 0.96, "charge": 0.43}, {"atoms": "Ge2–O6", "group": "O(Si)", "length_ang": 1.861, "bond_order": 0.67, "charge": -0.95, "hydrogen_bonds_accepted": 1}]}], "barrier": {"at_25_C_kJ_per_mol": {"ωB97M-V": 122.3, "PBE0-D3(BJ)": 112.6, "r²SCAN-D4": 94.2, "LC-ωPBE-D3(BJ)": 141.0, "ωB97M-V in C-PCM": 136.7}, "range_over_the_methods_kJ_per_mol": 46.8, "that_range_as_percent_of_ωB97M-V's_barrier": 38, "by_ωB97M-V_it_runs": "from the separate reactants to saddle 1", "its_parts_by_ωB97M-V_kJ_per_mol": {"energy_in_a_vacuum": 76.3, "the_continuum": -7.2, "zero_point_energy": -0.4, "thermal_enthalpy": -0.1, "minus_T_times_entropy": 53.6}, "the_same_rise_by_the_structures'_B3LYP-D4_kJ_per_mol": 129.4}, "rates": [{"celsius": 25, "barrier_by_ωB97M-V_kJ_per_mol": 122.3, "log10_of_the_rate_per_second_with_1_mol_per_L_of_etchant": {"ωB97M-V": -8.6, "PBE0-D3(BJ)": -6.9, "r²SCAN-D4": -3.7, "LC-ωPBE-D3(BJ)": -11.9, "ωB97M-V in C-PCM": -11.2}, "log10_of_the_dilute_rate_constant_from_the_separate_reactants_by_ωB97M-V_L_per_mol_s": -8.6}, {"celsius": 80, "barrier_by_ωB97M-V_kJ_per_mol": 132.6, "log10_of_the_rate_per_second_with_1_mol_per_L_of_etchant": {"ωB97M-V": -6.7, "PBE0-D3(BJ)": -5.3, "r²SCAN-D4": -2.6, "LC-ωPBE-D3(BJ)": -9.5, "ωB97M-V in C-PCM": -8.9}}], "another_path": {"mechanism": "oxidation in several steps", "points": ["the reactants' complex", {"point": "saddle 2", "what": "Between the two ends of its descents, Si5–O7 forms, H25 moves from O7 to O8 and H29 moves from O8 to O10.", "unstable_mode_per_cm": "287i", "that_mode_mostly_changes": ["O8–H29", "O10–H29"], "free_energy_at_25_C_kJ_per_mol": {"ωB97M-V": 103.9, "PBE0-D3(BJ)": 96.4, "r²SCAN-D4": 86.1, "LC-ωPBE-D3(BJ)": 104.8, "ωB97M-V in C-PCM": 111.4}, "energy_without_thermal_terms_by_ωB97M-V_kJ_per_mol": 48.6, "note": "By ωB97M-V, with the thermal terms, it lies under a neighbouring minimum, and so is no barrier from that side.", "centre": "Ge2", "centre's_charge": -0.3, "centre's_neighbours": [{"atoms": "Ge2–Si5", "group": "SiH₃(O), which leaves", "length_ang": 2.402, "bond_order": 0.93, "charge": 0.56}, {"atoms": "Ge2–Si1", "group": "SiH₃", "length_ang": 2.392, "bond_order": 0.99, "charge": 0.44, "angle_from_the_leaving_atom": 108}, {"atoms": "Ge2–Si3", "group": "SiH₃", "length_ang": 2.388, "bond_order": 0.98, "charge": 0.44, "angle_from_the_leaving_atom": 119}, {"atoms": "Ge2–Si4", "group": "SiH₃", "length_ang": 2.393, "bond_order": 0.98, "charge": 0.43, "angle_from_the_leaving_atom": 109}], "other_changing_bonds": [{"atoms": "Si5–O7", "length_ang": 2.059, "bond_order": 0.27}, {"atoms": "O7–H25", "length_ang": 1.543, "bond_order": 0.18}, {"atoms": "O8–H25", "length_ang": 1.028, "bond_order": 0.66}, {"atoms": "O8–H29", "length_ang": 1.305, "bond_order": 0.34}, {"atoms": "O10–H29", "length_ang": 1.132, "bond_order": 0.5}]}, {"point": "intermediate 1", "what": "an intermediate with the bond whole", "molecules": "GeSi₄H₁₃O₂⁻ + H₃O⁺ + 2 H₂O", "free_energy_at_25_C_kJ_per_mol": {"ωB97M-V": 105.6, "PBE0-D3(BJ)": 98.6, "r²SCAN-D4": 88.7, "LC-ωPBE-D3(BJ)": 107.2, "ωB97M-V in C-PCM": 114.0}, "energy_without_thermal_terms_by_ωB97M-V_kJ_per_mol": 48.4, "centre": "Ge2", "centre's_charge": -0.31, "centre's_neighbours": [{"atoms": "Ge2–Si5", "group": "SiH₃(O), which leaves", "length_ang": 2.404, "bond_order": 0.93, "charge": 0.57}, {"atoms": "Ge2–Si1", "group": "SiH₃", "length_ang": 2.392, "bond_order": 0.99, "charge": 0.44, "angle_from_the_leaving_atom": 108}, {"atoms": "Ge2–Si3", "group": "SiH₃", "length_ang": 2.388, "bond_order": 0.98, "charge": 0.44, "angle_from_the_leaving_atom": 119}, {"atoms": "Ge2–Si4", "group": "SiH₃", "length_ang": 2.393, "bond_order": 0.98, "charge": 0.43, "angle_from_the_leaving_atom": 110}]}, {"point": "saddle 3", "what": "Between the two ends of its descents, Ge2–O7 forms, Ge2–Si5 breaks, O6–O7 breaks and H29 moves from O10 to O6.", "unstable_mode_per_cm": "452i", "that_mode_mostly_changes": ["O6–O7", "Ge2–O7", "O6–H29"], "free_energy_at_25_C_kJ_per_mol": {"ωB97M-V": 126.4, "PBE0-D3(BJ)": 111.4, "r²SCAN-D4": 81.0, "LC-ωPBE-D3(BJ)": 144.9, "ωB97M-V in C-PCM": 137.3}, "energy_without_thermal_terms_by_ωB97M-V_kJ_per_mol": 69.8, "centre": "Ge2", "centre's_charge": -0.31, "centre's_neighbours": [{"atoms": "Ge2–Si5", "group": "SiH₃(O), which leaves", "length_ang": 2.52, "bond_order": 0.7, "charge": 0.68}, {"atoms": "Ge2–Si1", "group": "SiH₃", "length_ang": 2.392, "bond_order": 0.99, "charge": 0.43, "angle_from_the_leaving_atom": 106}, {"atoms": "Ge2–Si3", "group": "SiH₃", "length_ang": 2.39, "bond_order": 0.98, "charge": 0.43, "angle_from_the_leaving_atom": 124}, {"atoms": "Ge2–Si4", "group": "SiH₃", "length_ang": 2.395, "bond_order": 0.98, "charge": 0.43, "angle_from_the_leaving_atom": 104}, {"atoms": "Ge2–O7", "group": "O(O)(Si)", "length_ang": 2.617, "bond_order": 0.15, "charge": -0.56, "hydrogen_bonds_accepted": 1, "angle_from_the_leaving_atom": 41}], "other_changing_bonds": [{"atoms": "Si5–O7", "length_ang": 1.821, "bond_order": 0.44}, {"atoms": "O6–O7", "length_ang": 1.611, "bond_order": 0.82}, {"atoms": "O6–H29", "length_ang": 1.446, "bond_order": 0.23}, {"atoms": "O10–H29", "length_ang": 1.058, "bond_order": 0.6}]}, "the products' complex"], "barrier_at_25_C_kJ_per_mol": {"ωB97M-V": 126.4, "PBE0-D3(BJ)": 111.4, "r²SCAN-D4": 88.7, "LC-ωPBE-D3(BJ)": 144.9, "ωB97M-V in C-PCM": 137.3}}, "net_reaction": {"about": "That bond's reaction with the neutral reagent, between separate molecules in the continuum with no explicit water, each at 1 mol/L but for water, which is pure. The path's own products may differ from these, as by taking up water. Against eight measured equilibria, ωB97M-V's net reactions are 28 kJ/mol (109%) too favourable for the four in which HF replaces a borate's OH, and 6 (47%) off on average for the rest.", "smiles": "OO + [SiH3][Ge]([SiH3])([SiH3])[SiH3] >> O + [SiH3][O][Ge]([SiH3])([SiH3])[SiH3]", "free_energy_at_25_C_kJ_per_mol": {"ωB97M-V": -399.5, "PBE0-D3(BJ)": -378.0, "r²SCAN-D4": -389.4, "LC-ωPBE-D3(BJ)": -391.3, "CCSD(T)": -404.0, "ωB97M-V in C-PCM": -398.9}, "energy_without_thermal_terms_by_ωB97M-V_kJ_per_mol": -412.7}, "other_saddles_or_held_points": {"about": "These are the structures' own B3LYP-D4 energies, with no thermal terms, above the reactants' complex. None is on the paths above.", "list": [{"between": ["the products' complex", "an intermediate with the bond broken and nothing in its place"], "is_a_saddle": true, "energy_kJ_per_mol": 87.8, "changing_bonds_ang": ["Ge–O 3.02", "O–O 1.50"]}, {"between": ["intermediate 1", "an intermediate with the bond broken and nothing in its place"], "is_a_saddle": true, "energy_kJ_per_mol": 91.4, "changing_bonds_ang": ["Ge–Si 3.07"]}, {"between": ["the reactants' complex", "an intermediate with the bond broken and nothing in its place"], "is_a_saddle": true, "energy_kJ_per_mol": 91.9, "changing_bonds_ang": ["Ge–Si 2.63", "Si–O 1.79", "O–H 1.44", "O–H 1.06"]}]}, "starts_in_the_search": 7926, "series": ["Ge–SiH₃, with H or SiH₃ on the centre, in which what changes is the number of SiH₃ groups on the centre", "Ge–SiH₃, with OH or SiH₃ on the centre, in which what changes is the number of SiH₃ groups on the centre", "Ge–SiH₃, with F or SiH₃ on the centre, in which what changes is the number of SiH₃ groups on the centre", "Ge–SiH₃, with SiH₃ or OSiH₃ on the centre, in which what changes is the number of OSiH₃ groups on the centre", "Ge(SiH₃)₃–SiH₃ with each etchant"], "structures_ang": {"the separate cluster": ["Si 1.268 1.819 0.888", "Ge 0.002 -0.004 -0.002", "Si 0.537 -2.006 1.189", "Si -2.330 0.462 0.237", "Si 0.527 -0.278 -2.317", "H 2.724 1.554 0.752", "H 0.945 3.075 0.163", "H 0.954 2.010 2.329", "H 1.985 -2.316 1.057", "H 0.217 -1.847 2.632", "H -0.244 -3.152 0.654", "H -2.687 1.705 -0.496", "H -3.142 -0.658 -0.306", "H -2.676 0.644 1.672", "H -0.240 -1.415 -2.892", "H 1.978 -0.551 -2.487", "H 0.184 0.956 -3.072"], "the reactants' complex": ["Si 2.280 1.557 1.577", "Ge 1.112 1.612 -0.510", "Si 1.049 -0.607 -1.397", "Si 2.334 2.996 -2.032", "Si -1.042 2.587 -0.162", "O -2.446 -0.687 -0.922", "O -3.255 -0.621 0.271", "O -1.356 -0.844 2.167", "O -1.848 -3.317 -0.934", "O -0.430 -3.370 1.461", "H 2.445 2.927 2.129", "H 3.625 0.947 1.413", "H 1.511 0.744 2.558", "H 0.121 -0.702 -2.551", "H 2.416 -0.960 -1.869", "H 0.653 -1.587 -0.359", "H 2.432 4.384 -1.509", "H 1.660 3.040 -3.356", "H 3.710 2.465 -2.224", "H -0.865 4.036 0.127", "H -1.734 1.965 0.994", "H -1.892 2.452 -1.372", "H -2.251 -1.662 -0.993", "H -2.569 -0.635 0.995", "H -0.633 -0.203 2.079", "H -0.952 -1.718 1.961", "H -1.364 -3.424 -0.083", "H -2.628 -3.888 -0.855", "H 0.525 -3.416 1.291", "H -0.607 -4.071 2.108"], "saddle 1": ["Si -0.889 1.736 2.097", "Ge 0.778 0.683 0.730", "Si 2.796 1.577 1.693", "Si 0.844 -1.568 1.559", "Si 1.230 1.201 -1.897", "O -1.311 1.648 -2.948", "O -0.528 1.183 -1.719", "O -1.768 -1.068 -1.432", "O 0.046 -2.835 -1.885", "O -3.135 -1.333 0.724", "H -1.019 3.186 1.772", "H -2.245 1.147 1.872", "H -0.653 1.655 3.570", "H 3.033 1.200 3.118", "H 2.809 3.069 1.644", "H 4.002 1.126 0.936", "H -0.435 -2.300 1.342", "H 1.142 -1.664 3.019", "H 1.905 -2.356 0.865", "H 1.958 2.425 -1.461", "H 2.133 0.007 -1.841", "H 1.164 1.389 -3.392", "H -1.228 0.885 -3.548", "H -1.064 -1.801 -1.544", "H -1.279 -0.178 -1.431", "H -2.286 -1.182 -0.555", "H 0.111 -3.562 -1.244", "H 0.924 -2.419 -1.883", "H -4.084 -1.268 0.526", "H -2.951 -0.582 1.316"], "the products' complex": ["Si 0.870 0.081 1.883", "Ge -1.124 -0.865 0.937", "Si -0.786 -2.910 -0.275", "Si -2.933 -0.967 2.520", "Si -3.115 0.731 -0.992", "O -1.634 0.354 -0.373", "O 2.197 2.950 -0.514", "O 2.505 -0.680 -1.966", "O 0.528 1.268 -1.845", "O 4.189 1.063 -0.656", "H 1.062 -0.506 3.234", "H 0.701 1.552 2.000", "H 2.052 -0.222 1.044", "H -0.452 -4.000 0.677", "H 0.332 -2.738 -1.237", "H -2.024 -3.260 -1.016", "H -3.158 0.367 3.131", "H -2.556 -1.939 3.578", "H -4.179 -1.421 1.853", "H -2.933 1.855 -1.940", "H -3.707 -0.431 -1.703", "H -4.042 1.135 0.097", "H 1.150 0.506 -1.911", "H 1.881 3.084 0.392", "H 2.300 -1.412 -1.364", "H 1.506 2.384 -0.950", "H -0.240 0.935 -1.330", "H 3.173 -0.131 -1.487", "H 3.539 1.805 -0.569", "H 4.899 1.412 -1.217"], "saddle 2": ["Si -1.769 -1.333 2.082", "Ge -0.384 0.580 1.709", "Si 1.869 -0.083 2.142", "Si -0.998 2.142 3.414", "Si -0.932 1.503 -0.441", "O 1.934 0.948 -0.910", "O 0.626 0.458 -1.290", "O 0.609 0.159 -3.837", "O 0.613 -2.203 -1.175", "O 0.303 -2.249 -3.697", "H -1.611 -1.882 3.457", "H -3.205 -0.991 1.892", "H -1.438 -2.426 1.124", "H 2.806 1.069 2.076", "H 1.953 -0.632 3.527", "H 2.342 -1.146 1.221", "H -0.294 3.441 3.227", "H -2.461 2.416 3.389", "H -0.657 1.639 4.774", "H -1.653 0.644 -1.429", "H -0.149 2.700 -0.880", "H -2.164 2.268 0.069", "H 1.840 1.914 -1.018", "H -0.165 0.606 -4.215", "H 0.608 0.372 -2.831", "H 1.041 -2.720 -4.122", "H 0.627 -1.204 -1.097", "H -0.137 -2.499 -0.637", "H 0.438 -1.135 -3.850", "H 0.409 -2.358 -2.673"], "intermediate 1": ["Si -1.645 -1.394 2.061", "Ge -0.375 0.596 1.679", "Si 1.902 0.077 2.177", "Si -1.123 2.148 3.341", "Si -0.928 1.428 -0.508", "O 1.956 1.056 -0.911", "O 0.686 0.482 -1.304", "O 0.692 0.095 -3.894", "O 0.847 -2.141 -1.118", "O 0.463 -2.365 -3.567", "H -1.467 -1.924 3.440", "H -3.098 -1.144 1.854", "H -1.239 -2.470 1.112", "H 2.769 1.283 2.108", "H 1.991 -0.443 3.572", "H 2.460 -0.969 1.284", "H -0.496 3.484 3.143", "H -2.599 2.330 3.279", "H -0.782 1.692 4.717", "H -1.585 0.501 -1.482", "H -0.231 2.674 -0.958", "H -2.220 2.119 -0.034", "H 1.822 2.008 -1.083", "H -0.079 0.529 -4.291", "H 0.680 0.346 -2.913", "H -0.433 -2.683 -3.779", "H 0.793 -1.136 -1.071", "H 0.147 -2.474 -0.536", "H 0.578 -2.376 -2.509", "H 0.512 -1.328 -3.809"], "saddle 3": ["Si 0.237 -0.742 -3.147", "Ge -0.643 0.559 -1.343", "Si -1.949 -0.900 0.028", "Si -2.137 2.176 -2.285", "Si 1.285 1.946 -0.502", "O 1.514 1.048 2.257", "O 0.753 0.850 0.851", "O 1.944 -1.632 0.536", "O 0.735 -2.747 2.628", "O 0.120 -0.536 3.604", "H 1.112 0.082 -4.024", "H -0.828 -1.340 -4.000", "H 1.061 -1.859 -2.605", "H -3.204 -1.337 -0.645", "H -1.186 -2.125 0.383", "H -2.334 -0.222 1.296", "H -3.213 1.532 -3.088", "H -1.411 3.123 -3.174", "H -2.793 2.972 -1.211", "H 1.317 2.590 -1.895", "H 2.712 1.495 -0.481", "H 1.081 3.204 0.285", "H 1.248 1.960 2.476", "H 1.718 -1.985 -0.338", "H 0.333 -1.502 3.209", "H 1.509 -0.745 0.576", "H 1.186 -2.444 1.787", "H -0.050 -3.238 2.339", "H 0.700 0.161 3.059", "H -0.818 -0.344 3.422"]}, "run_times": ["search by a learned potential (OrbMol-v2) plus a model of solvation (30 atoms): 1,114 s on 32 vCPUs (AMD EPYC).", "convergence of saddles, with the descents to their ends, by B3LYP-D4 in C-PCM water, in PySCF, 6 runs (30 atoms): 660 to 9,142 s each on 16 vCPUs (AMD EPYC, Intel Xeon).", "relaxation of the lowest candidates by B3LYP-D4 in C-PCM water, in PySCF, 4 runs (30 atoms): 82 to 741 s each on 16 vCPUs (AMD EPYC, Intel Xeon).", "vibrations by B3LYP-D4 in C-PCM water, in PySCF, 6 runs (30 atoms): 720 to 1,047 s each on 32 vCPUs (AMD EPYC, Intel Xeon).", "def2-TZVPD single points in PySCF, in four functionals in SMD water, and in ωB97M-V also in C-PCM and a vacuum, 10 runs (30 atoms): 505 to 956 s each on 8 vCPUs (AMD EPYC, Intel Xeon).", "search by a learned potential (OrbMol-v2) plus a model of solvation, 3 runs (13 to 18 atoms): 31 to 121 s each on 16 vCPUs (AMD EPYC).", "relaxation of the lowest candidates by B3LYP-D4 in C-PCM water, in PySCF, 2 runs (17 to 18 atoms): 111 to 152 s each on 8 vCPUs (AMD EPYC).", "vibrations by B3LYP-D4 in C-PCM water, in PySCF, 2 runs (17 to 18 atoms): 286 to 336 s each on 16 vCPUs (AMD EPYC).", "relaxation of the lowest candidates by B3LYP-D4 in C-PCM water, in PySCF, 3 runs (3 to 13 atoms): 17 to 130 s each on 4 vCPUs (AMD EPYC).", "vibrations by B3LYP-D4 in C-PCM water, in PySCF, 3 runs (3 to 13 atoms): 7 to 184 s each on 4 vCPUs (AMD EPYC, Intel Xeon).", "search by a learned potential (OrbMol-v2) plus a model of solvation, 2 runs (3 to 4 atoms): 10 to 60 s each on 4 vCPUs (AMD EPYC).", "def2-TZVPD single points in PySCF, in four functionals in SMD water, and in ωB97M-V also in C-PCM and a vacuum, 5 runs (3 to 18 atoms): 18 to 283 s each on 4 vCPUs (AMD EPYC, Intel Xeon)."]}